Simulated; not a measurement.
{"formula": "MgAl2SiN4", "space_group": "I-42m", "property": "point defect", "of": {"defect": "Al on Si's site"}, "method": {"name": "HSE06 supercell at one k-point, with the atoms held where r²SCAN left them after a search in PBEsol, and corrected for its size", "program": "VASP 6.6.1, with our DFT code for the band gap and the permittivities, and pydefect 0.10.1 for the correction", "known_error": "This sort of defect wasn't checked systematically, but donors' levels deeper than 0.1 eV were 0.3 eV from measured ones on average, and anion vacancies' 0.5 eV; it binds localised holes less deeply than our study in r²SCAN, by up to 2 eV in the widest gaps."}, "notes": ["Charges from +1 to −1 were calculated, in a supercell of 80 atoms whose images lie 9.5 Å apart. There, at one mean-value k-point, away from Γ, VASP relaxed ten defect structures with PBEsol, and then, with r²SCAN, the best at each charge that the defect held. A relaxation stops, often at its first step in the second functional, once it is predicted to gain under 4 meV more in the first or 8 meV in the second, and that gain is counted. One that runs out of steps may have up to 50 meV left. The size correction (after Kumagai and Oba) uses a static permittivity of 7.8 to 8.6 by axis.", "Each charge's spin was chosen at a k-point that splits degenerate levels, and in PBEsol unless another came close there, so a higher one may be the true one. Only the nearest neighbours are listed, so longer bonds may be left out.", "The remaining notes are on the crystal's structure and ground state.", "The gap in r²SCAN is typically 20 to 30% too narrow, by our tests."], "caution": "Some of these results are doubtful; see the notes after them.", "values": {"host_band_gap_eV": 4.48, "stable_charges": null, "transition_levels": [{"charges": "+1/0", "above_valence_band_eV": null, "below_conduction_band_eV": null}, {"charges": "0/-1", "above_valence_band_eV": 0.9, "below_conduction_band_eV": 3.58}]}, "structure": {"cell": {"a": 4.466, "c": 8.417}, "sites": [["Mg", "2a", 0, 0, 0], ["Al", "4d", 0, 0.5, 0.25], ["Si", "2b", 0, 0, 0.5], ["N", "8i", 0.2211, 0.2211, 0.3737]], "relaxed_in": "r²SCAN", "starting_structure": "a calculated one from the Alexandria database"}, "ground_state": {"method": "r²SCAN", "program": "our DFT code", "energy_above_hull_meV_per_atom": 43, "magnetic_order": "none"}, "notes_on_the_results": {"notes": ["VASP then ran HSE06 on four of the defect's structures and on the perfect cell, with the atoms held. Those are the states that were stable in r²SCAN or might become so, and the hybrid hasn't tested any other charge. The valence-band top is the perfect cell's highest level, moved by r²SCAN's step from its k-point to the true top, and the gap of 4.5 eV is HSE06's by our DFT code.", "The study in r²SCAN has these doubts. At a charge of +1, but for the move of the valence-band top to HSE06's, holes are bound hardly more deeply than in the perfect crystal, if at all, and may lie on the host. So that charge isn't counted. By this method a hole also traps itself in the perfect crystal, by 0.37 eV, so no more than the rest of its depth binds it to the defect. Whether a charge more positive than 0 is stable isn't known, since that turns on an energy that this method can't give. The hybrid ran only on its structures, so a level beside a charge of +1 isn't settled here either.", "As the Fermi level rises through the gap, the defect's charge seems to go from +1 to 0, then −1. (+1/0) isn't settled, and came out 0.16 eV above the valence-band top and 4.32 eV below the conduction-band bottom. (0/−1) lies 0.90 eV above the valence-band top and 3.58 eV below the conduction-band bottom.", "Counting from the valence-band top, the study from r²SCAN's energies, in the same gap, has (+1/0) unsettled at 0.41 eV; (0/−1) at 1.24 eV. That study's energy at a charge of 0 isn't plain r²SCAN's, whose self-interaction tends to spread a carrier. The trapped hole's energy is taken from its orbital, as calculated in the same structure without that carrier. Not all of that study's levels are settled.", "At a charge of −1, it has 4 N at 1.86 Å, where Si had 4 N at 1.75 Å. At a charge of 0, with one unpaired electron and 78% of the atoms' spin on two N, it has 4 N at 1.83 to 1.88 Å, where Si had 4 N at 1.75 Å. At a charge of +1, with two unpaired electrons and 75% of the atoms' spin on four N, it has 4 N at 1.85 Å, where Si had 4 N at 1.75 Å.", "With self-interaction taken out, the study in r²SCAN traps a hole 1.24 eV from the valence-band top, at a charge of 0. Methods can differ by half an eV or more on such a carrier, even on one structure.", "HSE06 often makes so wide a gap too narrow, by a few tenths of an eV or, in the widest, by over 2 eV, so levels may lie further from one edge or both than is given, and one just inside the true gap may be missed."]}, "run_times": {"this_property": ["Our DFT code, r²SCAN single point (8 atoms, 5×5×5 k-mesh): 6 s on 4 vCPUs (AMD EPYC).", "Our DFT code, HSE06 single point with band energies (8 atoms, 75 k-points, bands at 4 k-points): 20 s on 16 vCPUs (AMD EPYC).", "Our DFT code, r²SCAN single point with band energies (8 atoms, 245 k-points, bands at 4 k-points): 7 s on 4 vCPUs (AMD EPYC).", "Our DFT code, r²SCAN DFPT Γ-point phonons, permittivity and Born charges with their ground state (8 atoms, 5×5×5 k-mesh, further k-points of its own for the field's response): 16 s on 4 vCPUs (Intel Xeon 6975P-C).", "pydefect, finite-size charge corrections, 16 runs: 2 to 4 s each on 4 vCPUs (AMD EPYC), summing to 40 s.", "Its runs, timed or not, include those on the perfect crystal, and the semilocal search for the defect's structures."]}}